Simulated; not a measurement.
{"series": "Wet etching by HF, with no further water molecules: SiF₃ bound to SiH₃ through a bridge", "what_changes": "the bridge", "about": "These values are gathered from the members' own records, and the series may have further members that aren't given here. A pair of members is compared in the methods that have both. The methods disagree on it if two put it in opposite orders, each by more than any stated margin, and it's otherwise too close to tell if one is within that margin. Signs are counted likewise. A percentage is null where the mean size is within the margin. Agreement between methods doesn't show that they're right.", "quantities": [{"quantity": "the free-energy barrier at 25 °C, in kJ/mol, as the largest rise from the separate reactants, their complex or an intermediate", "methods_and_checks": ["Each cluster is a free molecule, whose name gives the bond that breaks after a dash, or as atoms 1 and 2 of its SMILES, and one step's rate isn't a film's etch rate. The functionals' values are def2-TZVPD single points by PySCF 2.15.1, in SMD water unless another continuum is named, on B3LYP-D4's structures, which a learned potential proposed, and with B3LYP-D4's vibrations. Any CCSD(T) is Psi4 1.11's DLPNO, with MP2's correction to the basis limit and ωB97M-V's solvation. The separate reactants are the cluster alone, and the etchant with its waters, each at 1 mol/L but for water, which is pure. Every method's barrier is along the path whose top is the lowest found by ωB97M-V, though it may start from a minimum beside that path, and every method's highest free energy is on that same path, which needn't be the lowest by the other methods. These calculations missed their check against measurements. ωB97M-V's barriers are 13 kJ/mol (17%) off on average for molecules in water, and order 49 of 53 clearly different pairs rightly, but its differences are about as far off as the measured ones are large. Against films' etch rates it's 27 kJ/mol (30%) off for Si, Ge and their compounds, and 44 (54%) too low for metals' oxides. It orders only 24 of 35 clear pairs of films rightly, and wrongly makes nitride faster than silica in dilute HF, and Ge slower than Si in H₂O₂."], "members": [{"member": "SiF₃–OSiH₃", "note": "Associative.", "ωB97M-V": 102.0, "PBE0-D3(BJ)": 101.4, "r²SCAN-D4": 92.6, "LC-ωPBE-D3(BJ)": 102.2, "CCSD(T)": 114.6, "ωB97M-V in C-PCM": 105.7}, {"member": "SiF₃–NHSiH₃", "note": "Associative.", "ωB97M-V": 82.3, "PBE0-D3(BJ)": 79.2, "r²SCAN-D4": 71.3, "LC-ωPBE-D3(BJ)": 80.5, "CCSD(T)": 92.4, "ωB97M-V in C-PCM": 85.9}, {"member": "SiF₃–N(SiH₃)₂", "note": "Associative.", "ωB97M-V": 96.1, "PBE0-D3(BJ)": 93.2, "r²SCAN-D4": 85.1, "LC-ωPBE-D3(BJ)": 94.1, "CCSD(T)": 107.8, "ωB97M-V in C-PCM": 99.4}], "agreement": {"margin": 4.0, "all methods": {"on_each_member's_sign": {"agree": 3, "disagree": 0}, "on_each_pair's_order": {"agree": 3, "disagree": 0}}, "PBE0-D3(BJ) against ωB97M-V": {"on_each_member's_sign": {"agree": 3, "disagree": 0}, "on_each_pair's_order": {"agree": 3, "disagree": 0}, "mean_difference": -2.2, "mean_absolute_difference_as_percent_of_the_mean_size": 2.4, "mean_absolute_difference_in_changes_between_members_as_percent_of_their_mean_size": 12.7}, "r²SCAN-D4 against ωB97M-V": {"on_each_member's_sign": {"agree": 3, "disagree": 0}, "on_each_pair's_order": {"agree": 3, "disagree": 0}, "mean_difference": -10.5, "mean_absolute_difference_as_percent_of_the_mean_size": 11.2, "mean_absolute_difference_in_changes_between_members_as_percent_of_their_mean_size": 8.1}, "LC-ωPBE-D3(BJ) against ωB97M-V": {"on_each_member's_sign": {"agree": 3, "disagree": 0}, "on_each_pair's_order": {"agree": 3, "disagree": 0}, "mean_difference": -1.2, "mean_absolute_difference_as_percent_of_the_mean_size": 1.4, "mean_absolute_difference_in_changes_between_members_as_percent_of_their_mean_size": 11.2}, "CCSD(T) against ωB97M-V": {"on_each_member's_sign": {"agree": 3, "disagree": 0}, "on_each_pair's_order": {"agree": 3, "disagree": 0}, "mean_difference": 11.5, "mean_absolute_difference_as_percent_of_the_mean_size": 12.3, "mean_absolute_difference_in_changes_between_members_as_percent_of_their_mean_size": 12.7}, "ωB97M-V in C-PCM against ωB97M-V": {"on_each_member's_sign": {"agree": 3, "disagree": 0}, "on_each_pair's_order": {"agree": 3, "disagree": 0}, "mean_difference": 3.53, "mean_absolute_difference_as_percent_of_the_mean_size": 3.8, "mean_absolute_difference_in_changes_between_members_as_percent_of_their_mean_size": 2.0}}}, {"quantity": "the path's highest free energy above the separate reactants at 25 °C, in kJ/mol", "methods_and_checks": ["Each cluster is a free molecule, whose name gives the bond that breaks after a dash, or as atoms 1 and 2 of its SMILES, and one step's rate isn't a film's etch rate. The functionals' values are def2-TZVPD single points by PySCF 2.15.1, in SMD water unless another continuum is named, on B3LYP-D4's structures, which a learned potential proposed, and with B3LYP-D4's vibrations. Any CCSD(T) is Psi4 1.11's DLPNO, with MP2's correction to the basis limit and ωB97M-V's solvation. The separate reactants are the cluster alone, and the etchant with its waters, each at 1 mol/L but for water, which is pure. Every method's barrier is along the path whose top is the lowest found by ωB97M-V, though it may start from a minimum beside that path, and every method's highest free energy is on that same path, which needn't be the lowest by the other methods. These calculations missed their check against measurements. ωB97M-V's barriers are 13 kJ/mol (17%) off on average for molecules in water, and order 49 of 53 clearly different pairs rightly, but its differences are about as far off as the measured ones are large. Against films' etch rates it's 27 kJ/mol (30%) off for Si, Ge and their compounds, and 44 (54%) too low for metals' oxides. It orders only 24 of 35 clear pairs of films rightly, and wrongly makes nitride faster than silica in dilute HF, and Ge slower than Si in H₂O₂."], "members": [{"member": "SiF₃–OSiH₃", "ωB97M-V": 102.0, "PBE0-D3(BJ)": 101.4, "r²SCAN-D4": 92.6, "LC-ωPBE-D3(BJ)": 102.2, "CCSD(T)": 114.6, "ωB97M-V in C-PCM": 105.7}, {"member": "SiF₃–NHSiH₃", "ωB97M-V": 82.3, "PBE0-D3(BJ)": 79.2, "r²SCAN-D4": 71.3, "LC-ωPBE-D3(BJ)": 80.5, "CCSD(T)": 92.4, "ωB97M-V in C-PCM": 85.9}, {"member": "SiF₃–N(SiH₃)₂", "ωB97M-V": 96.1, "PBE0-D3(BJ)": 93.2, "r²SCAN-D4": 85.1, "LC-ωPBE-D3(BJ)": 94.1, "CCSD(T)": 107.8, "ωB97M-V in C-PCM": 99.4}], "agreement": {"margin": 4.0, "all methods": {"on_each_member's_sign": {"agree": 3, "disagree": 0}, "on_each_pair's_order": {"agree": 3, "disagree": 0}}, "PBE0-D3(BJ) against ωB97M-V": {"on_each_member's_sign": {"agree": 3, "disagree": 0}, "on_each_pair's_order": {"agree": 3, "disagree": 0}, "mean_difference": -2.2, "mean_absolute_difference_as_percent_of_the_mean_size": 2.4, "mean_absolute_difference_in_changes_between_members_as_percent_of_their_mean_size": 12.7}, "r²SCAN-D4 against ωB97M-V": {"on_each_member's_sign": {"agree": 3, "disagree": 0}, "on_each_pair's_order": {"agree": 3, "disagree": 0}, "mean_difference": -10.5, "mean_absolute_difference_as_percent_of_the_mean_size": 11.2, "mean_absolute_difference_in_changes_between_members_as_percent_of_their_mean_size": 8.1}, "LC-ωPBE-D3(BJ) against ωB97M-V": {"on_each_member's_sign": {"agree": 3, "disagree": 0}, "on_each_pair's_order": {"agree": 3, "disagree": 0}, "mean_difference": -1.2, "mean_absolute_difference_as_percent_of_the_mean_size": 1.4, "mean_absolute_difference_in_changes_between_members_as_percent_of_their_mean_size": 11.2}, "CCSD(T) against ωB97M-V": {"on_each_member's_sign": {"agree": 3, "disagree": 0}, "on_each_pair's_order": {"agree": 3, "disagree": 0}, "mean_difference": 11.5, "mean_absolute_difference_as_percent_of_the_mean_size": 12.3, "mean_absolute_difference_in_changes_between_members_as_percent_of_their_mean_size": 12.7}, "ωB97M-V in C-PCM against ωB97M-V": {"on_each_member's_sign": {"agree": 3, "disagree": 0}, "on_each_pair's_order": {"agree": 3, "disagree": 0}, "mean_difference": 3.53, "mean_absolute_difference_as_percent_of_the_mean_size": 3.8, "mean_absolute_difference_in_changes_between_members_as_percent_of_their_mean_size": 2.0}}}, {"quantity": "the free energy of the whole reaction with the neutral reagent, between separate molecules with no explicit water at 25 °C, in kJ/mol", "methods_and_checks": ["Each cluster is a free molecule, whose name gives the bond that breaks after a dash, or as atoms 1 and 2 of its SMILES, and one step's rate isn't a film's etch rate. The functionals' values are def2-TZVPD single points by PySCF 2.15.1, in SMD water unless another continuum is named, on B3LYP-D4's structures, which a learned potential proposed, and with B3LYP-D4's vibrations. Any CCSD(T) is Psi4 1.11's DLPNO, with MP2's correction to the basis limit and ωB97M-V's solvation. The separate reactants are the cluster alone, and the etchant with its waters, each at 1 mol/L but for water, which is pure.", "Against eight measured equilibria, ωB97M-V's net reactions are 28 kJ/mol (109%) too favourable for the four in which HF replaces a borate's OH, and 6 (47%) off on average for the rest.", "Against the NBS tables (Wagman et al., J. Phys. Chem. Ref. Data 11, Suppl. 2, 1982), ωB97M-V in SMD hydrates a lone HF 14 kJ/mol (43%) too weakly, and a water 4 kJ/mol (16%) too strongly, which by itself makes the side with HF too high."], "members": [{"member": "SiF₃–OSiH₃", "ωB97M-V": -10.3, "PBE0-D3(BJ)": -9.0, "r²SCAN-D4": -14.7, "LC-ωPBE-D3(BJ)": -5.9, "CCSD(T)": -10.4, "ωB97M-V in C-PCM": -7.1}, {"member": "SiF₃–NHSiH₃", "ωB97M-V": -42.2, "PBE0-D3(BJ)": -39.2, "r²SCAN-D4": -49.1, "LC-ωPBE-D3(BJ)": -36.0, "CCSD(T)": -45.0, "ωB97M-V in C-PCM": -45.2}, {"member": "SiF₃–N(SiH₃)₂", "ωB97M-V": -50.0, "PBE0-D3(BJ)": -47.3, "r²SCAN-D4": -57.0, "LC-ωPBE-D3(BJ)": -43.2, "CCSD(T)": -53.4, "ωB97M-V in C-PCM": -51.4}], "agreement": {"margin": 4.0, "all methods": {"on_each_member's_sign": {"agree": 3, "disagree": 0}, "on_each_pair's_order": {"agree": 3, "disagree": 0}}, "PBE0-D3(BJ) against ωB97M-V": {"on_each_member's_sign": {"agree": 3, "disagree": 0}, "on_each_pair's_order": {"agree": 3, "disagree": 0}, "mean_difference": 2.33, "mean_absolute_difference_as_percent_of_the_mean_size": 6.8, "mean_absolute_difference_in_changes_between_members_as_percent_of_their_mean_size": 4.3}, "r²SCAN-D4 against ωB97M-V": {"on_each_member's_sign": {"agree": 3, "disagree": 0}, "on_each_pair's_order": {"agree": 3, "disagree": 0}, "mean_difference": -6.1, "mean_absolute_difference_as_percent_of_the_mean_size": 17.9, "mean_absolute_difference_in_changes_between_members_as_percent_of_their_mean_size": 6.5}, "LC-ωPBE-D3(BJ) against ωB97M-V": {"on_each_member's_sign": {"agree": 3, "disagree": 0}, "on_each_pair's_order": {"agree": 3, "disagree": 0}, "mean_difference": 5.8, "mean_absolute_difference_as_percent_of_the_mean_size": 17.0, "mean_absolute_difference_in_changes_between_members_as_percent_of_their_mean_size": 6.0}, "CCSD(T) against ωB97M-V": {"on_each_member's_sign": {"agree": 3, "disagree": 0}, "on_each_pair's_order": {"agree": 3, "disagree": 0}, "mean_difference": -2.1, "mean_absolute_difference_as_percent_of_the_mean_size": 6.1, "mean_absolute_difference_in_changes_between_members_as_percent_of_their_mean_size": 8.3}, "ωB97M-V in C-PCM against ωB97M-V": {"on_each_member's_sign": {"agree": 3, "disagree": 0}, "on_each_pair's_order": {"agree": 3, "disagree": 0}, "mean_difference": -0.4, "mean_absolute_difference_as_percent_of_the_mean_size": 7.4, "mean_absolute_difference_in_changes_between_members_as_percent_of_their_mean_size": 15.6}}}]}